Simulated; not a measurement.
{"formula": "Sc3FeSi3", "space_group": "C2/m", "property": "relaxed structure and formation energy", "method": {"name": "r²SCAN", "program": "dft", "known_error": "On magnetic metals in our tests, it missed measured formation enthalpies by 0.08 eV per atom and volumes by 2% on average. Its competing phases and elements may have used one too. Put on one zero, their energies agreed within 0.13 meV per atom in nine of ten, but about one magnetic run in fifty ended in another state."}, "notes": ["A learned potential took the relaxation's first steps, and DFT finished it. No distortion of lower symmetry was looked for, except any that an order of spins or orbitals brings, so the crystal may be unstable against one.", "The hull is built from a list of measured and predicted phases of these elements, in the same method. Most of those were relaxed by a learned potential and then loosely by DFT, which in a few left the potential's cell as it was.", "In our tests the cohesive energies of 22 transition metals missed by 0.4 eV per atom on average, and a compound carries its elements' errors in proportion.", "The states at the Fermi level are averaged over about 0.1 eV.", "A label such as Sc1 counts that element's sites, in the structure's order.", "The formation energy is relative to hcp Sc (ferromagnetic in r²SCAN, unlike the real metal; the moments lower that metal by about 40 meV per Sc atom), ferromagnetic bcc Fe and diamond Si.", "r²SCAN puts the magnetic metals Cr, Fe and Co too low in energy beside many of their compounds, so one that has been made can seem unstable, most of all where that element is among its competing phases. In our tests, the formation energies of CoSb, Co₂P, Zr₂Co, HfCo₂, FeGe, FeSi and Cr₃Si lay about 0.1 to 0.2 eV per atom above measured ones, but those of Pt's alloys with Cr or Fe (CrPt₃, FePt, FePt₃ and Fe₃Pt) lay about as far below.", "r²SCAN can give a metal moments that are too large, or that the real one lacks, and can choose the wrong order."], "values": {"formation_energy_eV_per_atom": -0.762, "energy_above_hull_meV_per_atom": 2, "cohesive_energy_eV_per_atom": 5.16, "band_gap_eV": 0.0, "states_at_fermi_level_per_eV_per_atom": 0.46, "unenhanced_sommerfeld_coefficient_mJ_per_K2_per_mol_of_atoms": 1.09, "density_g_per_cm3": 3.86, "volume_Å3_per_atom": 16.9, "magnetic_order": "antiferromagnetic", "kind_of_order_is_decided_in_this_method": true, "net_moment_μB_per_formula_unit": 0.0, "dimensions_of_bonding": 3, "is_polar": false, "nearest_neighbours_Å": {"Fe–Si": 2.29, "Si–Si": 2.44, "Sc–Si": 2.74}, "neighbours": {"Sc1": "7 Si at 2.74 to 3.15 Å, 4 Fe (1 at 2.85, 2 at 2.86 and 1 at 2.97 Å) and 5 Sc (1 at 3.35, 3 at 3.40 and 1 at 3.59 Å)", "Sc2": "7 Si (3 at 2.77, 2 at 2.85 and 2 at 2.95 Å) and 8 Sc at 3.27 to 3.68 Å", "Sc3": "6 Si at 2.75 to 2.93 Å, 2 Fe at 3.11 Å and 7 Sc at 3.27 to 3.68 Å", "Fe": "4 Si (2 at 2.29, 1 at 2.32 and 1 at 2.39 Å), 6 Sc at 2.85 to 3.11 Å and 2 Fe at 2.98 Å", "Si1": "3 Fe (2 at 2.29 and 1 at 2.32 Å), 1 Si at 2.51 Å and 5 Sc (1 at 2.75, 2 at 2.85 and 2 at 2.93 Å)", "Si2": "2 Si at 2.44 Å (101° apart) and 7 Sc (2 at 2.76, 3 at 2.77 and 2 at 2.95 Å)", "Si3": "1 Fe at 2.39 Å, 1 Si at 2.44 Å (Fe–Si–Si 114°) and 7 Sc at 2.74 to 2.93 Å"}, "lowest_mixture_of_other_formulas": [{"formula": "Sc2FeSi2", "space_group": "C2/m", "share_of_atoms": 0.714, "formation_energy_eV_per_atom": -0.722, "structure_is_from": "the Materials Project"}, {"formula": "ScSi", "space_group": "Cmcm", "share_of_atoms": 0.286, "formation_energy_eV_per_atom": -0.87, "structure_is_from": "the Materials Project"}], "energy_above_that_mixture_meV_per_atom": 2}, "structure": {"cell": {"a": 9.893, "b": 3.977, "c": 12.861, "beta": 110.77}, "sites": [["Sc", "4i", 0.0251, 0, 0.3778], ["Sc", "4i", 0.1002, 0, 0.9204], ["Sc", "4i", 0.2457, 0, 0.2265], ["Fe", "4i", 0.2562, 0, 0.5879], ["Si", "4i", 0.365, 0, 0.4549], ["Si", "4i", 0.382, 0, 0.9251], ["Si", "4i", 0.4536, 0, 0.7618]], "relaxed_in": "r²SCAN", "before_relaxation": {"source": "a calculated one from the Open Quantum Materials Database", "space_group": "C2/m", "cell": {"a": 9.875, "b": 3.963, "c": 12.797, "beta": 110.77}, "sites": [["Sc", "4i", 0.0229, 0, 0.3789], ["Sc", "4i", 0.1008, 0, 0.9199], ["Sc", "4i", 0.2447, 0, 0.2289], ["Fe", "4i", 0.2538, 0, 0.5865], ["Si", "4i", 0.3625, 0, 0.4551], ["Si", "4i", 0.3825, 0, 0.9247], ["Si", "4i", 0.4526, 0, 0.7595]]}}, "notes_on_the_results": {"notes": ["Another structure of this formula, one built by analogy with a form of Sc₃RuSi₃, in space group Pnma, lies 16 meV per atom above the crystal.", "The relaxed crystal is itself among the listed phases, one built by analogy with a form of Sc₃NiSi₃."]}, "run_times": {"relaxation_and_ground_state": ["The learned potential PET-OMat, first guess at the structure, which DFT may not use (14 atoms): 10 s on 4 vCPUs (AMD EPYC).", "r²SCAN single point (14 atoms, 36 k-points, spin-polarised): 25 s on 4 vCPUs (AMD EPYC).", "r²SCAN single point, 27 runs: from 8 s (14 atoms, 225 k-points, light settings) to 1.9 min (28 atoms, 256 k-points, spin-polarised) on 16 vCPUs (AMD EPYC), summing to 16 min.", "r²SCAN relaxation, 5 runs: from 19 s (14 atoms, 200 k-points, 6 steps) to 79 s (14 atoms, 200 k-points, spin-polarised, 7 steps) on 16 vCPUs, summing to 4.0 min.", "r²SCAN single point with band energies (28 atoms, 256 k-points, bands at 168 k-points, spin-polarised): 3.1 min on 16 vCPUs (Intel Xeon).", "Together these used 6.2 vCPU-hours."]}}